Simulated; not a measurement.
{"formula": "K2Na2AcO4", "space_group": "C2/m", "property": "relaxed structure and formation energy", "method": {"name": "r²SCAN", "program": "our DFT code", "known_error": "On oxides and halides in our tests, it missed measured formation enthalpies by 0.07 eV per atom and volumes by 1% on average."}, "notes": ["A learned potential took the relaxation's first steps, and DFT finished it. No distortion of lower symmetry was looked for, except any that an order of spins or orbitals brings, so the crystal may be unstable against one.", "The values with spin–orbit coupling rest on a further run, with no atom moved and the spins started along c. All the others leave it out. In our tests on six compounds, our DFT code and VASP differed by 0.01 eV per atom on average in the coupling's effect on the formation energy.", "The hull is built from a list of measured and predicted phases of these elements, in the same method. Most of those were relaxed by a learned potential and then loosely by DFT, which in a few left the potential's cell as it was.", "The states at the Fermi level are averaged over about 0.1 eV.", "A label such as O1 counts that element's sites, in the structure's order.", "The formation energy is relative to bcc K, bcc Na, fcc Ac and O₂ molecules.", "Our list of phases has no other structure of this formula, so none was compared.", "Actinium has no stable isotope, so this crystal is radioactive.", "r²SCAN can give a metal moments that are too large, or that the real one lacks, and can choose the wrong order."], "caution": "Some of these results are doubtful; see the notes after them.", "values": {"formation_energy_eV_per_atom": -1.877, "energy_above_hull_meV_per_atom": 71, "cohesive_energy_eV_per_atom": 3.96, "band_gap_eV": 0.0, "states_at_fermi_level_per_eV_per_atom": 0.6, "unenhanced_sommerfeld_coefficient_mJ_per_K2_per_mol_of_atoms": 1.42, "density_g_per_cm3": 3.92, "volume_Å3_per_atom": 19.56, "magnetic_order": "ferromagnetic", "kind_of_order_is_decided_in_this_method": false, "net_moment_μB_per_formula_unit": 1.0, "formation_energy_with_spin_orbit_eV_per_atom": -1.892, "band_gap_with_spin_orbit_eV": 0.0, "states_at_fermi_level_with_spin_orbit_per_eV_per_atom": 0.49, "dimensions_of_bonding": 3, "is_polar": false, "nearest_neighbours_Å": {"Na–O": 2.3, "Ac–O": 2.41, "K–O": 2.74}, "neighbours": {"K": "5 O (1 at 2.74, 2 at 2.81 and 2 at 2.83 Å) [KO₅ square pyramid]", "Na": "4 O (2 at 2.30 and 2 at 2.34 Å) [NaO₄, with angles of 94, 101, 109 and 153°]", "Ac": "6 O (2 at 2.41 and 4 at 2.53 Å) [AcO₆ octahedron, angles 82 to 98°]", "O1": "3 Na (1 at 2.30 and 2 at 2.34 Å), 1 Ac at 2.41 Å and 2 K at 2.81 Å", "O2": "1 Na at 2.30 Å, 2 Ac at 2.53 Å and 3 K (1 at 2.74 and 2 at 2.83 Å)"}, "shortest_distances_of_other_pairs_Å": {"Na–Na": 2.94, "Na–Ac": 3.37, "K–Na": 3.41, "K–K": 3.58, "K–Ac": 3.73, "Ac–Ac": 3.82}, "lowest_mixture_of_other_formulas": [{"formula": "KAcO2", "space_group": "R-3m", "share_of_atoms": 0.444, "formation_energy_eV_per_atom": -2.775, "structure_is_by_analogy": true}, {"formula": "Na2O", "space_group": "Fm-3m", "share_of_atoms": 0.333, "formation_energy_eV_per_atom": -1.356, "structure_is_from": "the Materials Project"}, {"formula": "K2O2", "space_group": "Cmce", "share_of_atoms": 0.222, "formation_energy_eV_per_atom": -1.18, "structure_is_from": "the Materials Project"}], "energy_above_that_mixture_meV_per_atom": 71}, "structure": {"cell": {"a": 12.708, "b": 3.824, "c": 9.021, "beta": 126.58}, "sites": [["K", "4i", 0.1821, 0, 0.7942], ["Na", "4i", 0.3564, 0, 0.6179], ["Ac", "2a", 0, 0, 0], ["O", "4i", 0.2064, 0, 0.3023], ["O", "4i", 0.4335, 0, 0.112]], "relaxed_in": "r²SCAN", "before_relaxation": {"source": "a calculated one from the Alexandria database", "space_group": "C2/m", "cell": {"a": 12.896, "b": 3.847, "c": 9.135, "beta": 126.64}, "sites": [["K", "4i", 0.1824, 0, 0.7921], ["Na", "4i", 0.3546, 0, 0.6176], ["Ac", "2a", 0, 0, 0], ["O", "4i", 0.2069, 0, 0.2998], ["O", "4i", 0.4339, 0, 0.1097]]}}, "notes_on_the_results": {"notes": ["Through its 4 O, Na shares edges with 2 Na and 2 Ac, and corners with 2 Na (Na–O–Na 109°) and 1 Ac. Through its 6 O, Ac shares edges with 4 Na and 2 Ac, and corners with 2 Na. That count leaves out K.", "The magnetic order is undecided, since the lowest states are too close to rank with confidence.", "The crystal's carriers and moments are those of holes in its anions' p bands. A functional without exact exchange spreads such holes too far, and so can a hybrid on the same symmetric structure. A real crystal would probably trap them, on single anions or in bonds between two, and not be a magnetic metal."]}, "run_times": {"relaxation_and_ground_state": ["The learned potential PET-MAD, first guess at the structure, which DFT may not use (9 atoms): 8 s on 4 vCPUs (AMD EPYC).", "Our DFT code, r²SCAN single point, 2 runs (9 atoms): 15 s (240 k-points, light settings) and 52 s (60 k-points, spin-polarised) on 4 vCPUs.", "Our DFT code, r²SCAN single point, 19 runs (spin-polarised): from 9 s (18 atoms, 120 k-points, light settings) to 1.9 min (36 atoms, 80 k-points, light settings) on 16 vCPUs, summing to 12 min.", "Our DFT code, r²SCAN relaxation (9 atoms, 240 k-points, spin-polarised, 7 steps): 98 s on 16 vCPUs (Intel Xeon).", "Our DFT code, r²SCAN single point with band energies, 3 runs (9 atoms, 640 k-points, spin-polarised): from 25 s (bands at 15 k-points) to 85 s (bands at 347 k-points) on 16 vCPUs, summing to 2.3 min.", "Our DFT code, r²SCAN single point with density of states (9 atoms, 120 k-points, 960-point k-mesh for the density of states, spin-polarised): 13 s on 16 vCPUs (AMD EPYC).", "Our DFT code, r²SCAN+SOC single point with density of states (9 atoms, 120 k-points, 960-point k-mesh for the density of states): 83 s on 16 vCPUs (AMD EPYC).", "Together these used 4.8 vCPU-hours."]}}